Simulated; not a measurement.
{"formula": "TiIr2Al8", "space_group": "Immm", "property": "optical response and colour of a metal", "method": {"name": "r²SCAN", "program": "dft", "known_error": "In our tests on 21 metals, its reflectance near 633 nm missed the measured one by 4 percentage points in the median, but by 19 to 28 in copper, TiN and AuAl₂, and in an earlier test by 38 in VN."}, "notes": ["The spectrum is that of independent particles, without local fields or spin–orbit coupling. The free electrons' damping isn't calculated, but taken as 0.1 eV. The transitions between bands are smeared by 0.1 eV, and their lifetimes, which would smooth peaks and dips, are left out.", "A reflectance is a flat surface's at normal incidence, and the colour is that of its mirror reflection in daylight. They and ε are means over polarisations. The film is free-standing and has that mean ε, and the sunlight is AM1.5G. The sphere is far smaller than the wavelength, and a value for a range is a mean over photon energy. The dip is the lowest clear local minimum from 390 to 750 nm, and its place is only rough.", "The lowest plasmon is taken as the first energy at which ε₁ rises through zero with an ε₂ under 2, or under 5 if that zero is sharp. The strongest peak of energy loss can lie far higher. Over 8 eV ε₁ often grazes zero, so the plasmon can be many eV wide, and another zero could have counted. Its energy hasn't been tested against measurement."], "structure": {"cell": {"a": 3.929, "b": 7.545, "c": 11.377}, "sites": [["Ti", "2a", 0, 0, 0], ["Ir", "4i", 0, 0, 0.3007], ["Al", "4h", 0, 0.1906, 0.5], ["Al", "4j", 0.5, 0, 0.1572], ["Al", "8l", 0, 0.2754, 0.1595]], "relaxed_in": "r²SCAN", "starting_structure": "a calculated one from the Alexandria database"}, "values": {"unscreened_plasma_energy_of_free_electrons_eV": 3.34, "least_unscreened_plasma_energy_over_polarisations_eV": 2.15, "polarisation_of_plasmon_and_onset": "along a", "lowest_plasmon_eV": 18.69, "interband_onset_eV": null, "reflectance_percent": {"450 nm": 49, "550 nm": 45, "633 nm": 51, "650 nm": 52}, "permittivity_at_633_nm": {"ε1": 6.6, "ε2": 20}, "dip_in_reflectance": {"wavelength_nm": 520, "reflectance_percent": 45}, "interband_ε2": {"0.5 eV": 33, "0.75 eV": 26, "1 eV": 18, "1.25 eV": 15, "1.5 eV": 22, "2 eV": 20, "3 eV": 18, "5 eV": 13}, "colour_CIELAB": {"L*": 74, "a*": 5, "b*": -2, "C*": 5}, "sunlight_absorbed_by_an_opaque_piece_percent": 49, "daylight_through_a_10_nm_film_percent": 25, "width_of_hyperbolic_range_eV": 0.17, "absorption_of_a_small_sphere_in_water_um2_per_um3": {"400 to 700 nm": 11, "700 to 1350 nm": 4.6}, "mean_interband_ε2_from_800_to_2500_nm": 22}, "ground_state": {"method": "r²SCAN", "program": "dft", "energy_above_hull_meV_per_atom": 24, "magnetic_order": "none"}, "notes_on_the_results": {"notes": ["The free electrons' plasma energy is 3.34 eV (4.9 along a, 2.2 along b and 2.2 along c). The plasmon is given for light polarised along a, where the crystal conducts best. That polarisation's ε₁ first rises through zero at 1.16 eV, but with an ε₂ of 14 that is too damped to count as a plasmon. The lowest zero that is sharp, or has little loss, is the plasmon at 18.69 eV.", "Up to 8 eV, the mean ε₂ of the transitions between bands has local peaks of 27 at 1.6 eV and 20 at 2.6 eV. For light polarised along a, the ε₂ of the transitions between bands is already over 1 at 0.3 eV, the lowest energy that is looked at, so no onset is given. A clear window, in which it stays under 1 just above the plasmon, is looked for only where the plasmon lies under 5 eV.", "At 633 nm, by axis, ε is 5.2 + 20i along a, −0.59 + 20i along b and 15 + 21i along c. Depending on the polarisation, it reflects 50% along a, 54% along b and 49% along c, a contrast of 5 points.", "The absorption of a small sphere of it in water has no strong, clear peak between 0.5 and 5 eV, but rises to 42 μm² per μm³ by 5 eV. The sphere's plasmon needs ε₁ near −3.5 and a small ε₂.", "From 0.77 eV to 0.94 eV the crystal is hyperbolic: ε₁ is negative for one polarisation and positive for another, and in both larger in size than ε₂. The loss matters least at 0.86 eV, where ε is −24 + 19i along a, 22 + 17i along b and 4.5 + 27i along c. Its lower end is set by the positive ε₁, and just beyond it ε is 17 + 18i along b. Its upper end is set by the negative ε₁, and just beyond it ε is −14 + 15i along a."]}, "run_times": {"this_property": ["r²SCAN single point with independent-particle optics (11 atoms, 400 k-points, 67 empty bands, k·p interpolation between the k-points): 23 min on 4 vCPUs (AMD EPYC)."]}}